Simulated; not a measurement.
{"formula": "CuSbS2", "space_group": "C2/c", "property": "relaxed structure and formation energy", "method": {"name": "r²SCAN", "program": "dft", "known_error": "On compounds other than oxides and halides in our tests, it missed measured formation enthalpies by 0.06 eV per atom and volumes by 1.6% on average. Its competing phases and elements may have used any of our builds. Put on one zero, their energies agreed within 0.13 meV per atom in nine of ten, but about one magnetic run in fifty ended in another state."}, "notes": ["A learned potential took the relaxation's first steps, and DFT finished it. No distortion of lower symmetry was looked for, except any that an order of spins or orbitals brings, so the crystal may be unstable against one.", "The values with spin–orbit coupling rest on a further run, with no atom moved. All the others leave it out.", "The hull is built from a list of measured and predicted phases of these elements, in the same method. Most of those were relaxed by a learned potential and then loosely by DFT, which in a few left the potential's cell as it was.", "In our tests the cohesive energies of 22 transition metals missed by 0.4 eV per atom on average, and a compound carries its elements' errors in proportion.", "A label such as Cu1 counts that element's sites, in the structure's order.", "The formation energy is relative to fcc Cu, rhombohedral Sb and orthorhombic S₈.", "r²SCAN puts Cu's and Ag's filled d levels too high, so such a compound's gap is typically 0.6 to 1.1 eV too narrow, and can close."], "structure": {"cell": {"a": 11.774, "b": 4.743, "c": 12.618, "beta": 101.89}, "sites": [["Cu", "4a", 0, 0, 0], ["Cu", "4e", 0, 0.483, 0.25], ["Sb", "8f", 0.2494, 0.4375, 0.12], ["S", "8f", 0.0966, 0.2658, 0.408], ["S", "8f", 0.1317, 0.2125, 0.6965]], "relaxed_in": "r²SCAN", "before_relaxation": {"source": "a calculated one from the Alexandria database", "space_group": "C2/c", "cell": {"a": 11.851, "b": 4.776, "c": 12.585, "beta": 102.6}, "sites": [["Cu", "4a", 0, 0, 0], ["Cu", "4e", 0, 0.4906, 0.25], ["Sb", "8f", 0.2457, 0.4406, 0.1169], ["S", "8f", 0.098, 0.269, 0.4096], ["S", "8f", 0.1308, 0.206, 0.6952]]}}, "values": {"formation_energy_eV_per_atom": -0.289, "energy_above_hull_meV_per_atom": 37, "cohesive_energy_eV_per_atom": 3.38, "band_gap_eV": 1.26, "gap_is_direct": false, "least_direct_gap_eV": 1.36, "density_g_per_cm3": 4.81, "volume_Å3_per_atom": 21.55, "magnetic_order": "none", "formation_energy_with_spin_orbit_eV_per_atom": -0.284, "band_gap_with_spin_orbit_eV": 1.24, "least_direct_gap_with_spin_orbit_eV": 1.35, "dimensions_of_bonding": 3, "is_polar": false, "nearest_neighbours_Å": {"Cu–S": 2.19, "Sb–S": 2.47}, "neighbours": {"Cu1": "4 S (2 at 2.19 and 2 at 2.83 Å, the nearest two 180° apart) [CuS₄, flat, with angles of 89, 91 and 180°]", "Cu2": "4 S at 2.32 Å [CuS₄ tetrahedron, angles 103 to 127°]", "Sb": "4 S (3 at 2.47 to 2.55 and 1 at 3.22 Å) [SbS₃ trigonal pyramid; 1 more S at 3.59 Å]", "S1": "2 Cu at 2.19 and 2.32 Å and 2 Sb at 2.47 and 3.22 Å", "S2": "2 Cu at 2.32 and 2.83 Å and 2 Sb at 2.48 and 2.55 Å"}, "shortest_distances_of_other_pairs_Å": {"Sb–Sb": 3.51, "Cu–Sb": 3.6, "Cu–Cu": 3.9}, "lowest_mixture_of_other_formulas": [{"formula": "Cu9Sb4S12", "space_group": "R3", "share_of_atoms": 0.694, "formation_energy_eV_per_atom": -0.347, "structure_is_by_analogy": true}, {"formula": "Sb2S3", "space_group": "Pnma", "share_of_atoms": 0.278, "formation_energy_eV_per_atom": -0.304, "structure_is_from": "the Materials Project"}, {"formula": "Sb", "share_of_atoms": 0.028}], "energy_above_that_mixture_meV_per_atom": 37}, "measured": ["Measured on CuSbS2 (Pnma): band gap 1.5 eV (approximate).", "Measured on CuSbS2 (phase not stated): band gap 1.55 eV (300 K, indirect, optical absorption).", "Measured on CuSbS2 (Pnma): band gap 1.4 eV (powder, diffuse reflectance).", "Measured on CuSbS2 (orthorhombic, Pnma): density 4.98 g/cm³.", "Measured on CuSbS2 (chalcostibite, Pnma): density 4.95 g/cm³ (natural mineral).", "Measured on CuSbS2 (Pnma): formation enthalpy -119 kJ/mol (298 K, EMF).", "Measured on CuSbS2 (Pnma): formation enthalpy -126.9 kJ/mol (powder, 298 K, EMF with a Cu+ solid electrolyte).", "Measured on CuSbS2 (phase not stated): smallest direct gap 1.69 eV (4 K, optical absorption).", "Measured on CuSbS2 (Pnma): smallest direct gap 1.45 eV (powder, diffuse reflectance).", "Measured on CuSbS2 (Pnma): smallest direct gap 1.6 eV (300 K, optical absorption).", "Measured on CuSbS2 (Pnma): volume 20.69 Å³/atom (diffraction)."], "notes_on_the_results": {"notes": ["Through its 4 S, Cu1 shares edges with 2 Sb, and corners with 4 Cu (Cu–S–Cu 101 to 120°) and 4 Sb. Through its 4 S, Cu2 shares corners with 4 Cu (Cu–S–Cu 101 to 120°) and 8 Sb. Through its 4 S, Sb shares edges with 1 Cu and 1 Sb, and corners with 6 Cu and 2 Sb (Sb–S–Sb 107°).", "Another structure of this formula, a measured one (COD 9009503) in space group Pnma, lies 29 meV per atom below the crystal. That structure has a formation energy of −0.318 eV per atom and 21.0 Å³ per atom, and is listed with 16 atoms in its primitive cell. On its own mesh of k-points, that structure's gap is 1.0 eV in r²SCAN.", "The relaxed crystal is itself among the listed phases, one built by analogy.", "No moments survive from a start with parallel spins.", "The band gap is indirect, from the zone-boundary point k = (0.5, 0.5, 0) to a point near k = (0.44, 0, 0.17). The least direct gap lies at a point near k = (0.56, 0, 0.33). Here k is in the reciprocal axes of the conventional cell."]}, "run_times": {"relaxation_and_ground_state": ["The learned potential PET-MAD, first guess at the structure, which DFT may not use (16 atoms): 11 s on 4 vCPUs (Intel Xeon).", "r²SCAN single point, 2 runs (16 atoms): 17 s (24 k-points) and 33 s (30 k-points, spin-polarised) on 4 vCPUs (Intel Xeon).", "r²SCAN single point (16 atoms, 120 k-points): 13 s on 16 vCPUs (Intel Xeon).", "r²SCAN relaxation (16 atoms, 30 k-points, 7 steps): 12 s on 16 vCPUs (Intel Xeon).", "r²SCAN single point with band energies, 2 runs (16 atoms, 30 k-points): 14 s (bands at 49 k-points) and 16 s (bands at 74 k-points) on 16 vCPUs (Intel Xeon).", "r²SCAN single point with band energies (16 atoms, 30 k-points, bands at 15 k-points): 29 s on 4 vCPUs (Intel Xeon).", "r²SCAN+SOC single point with band energies (16 atoms, 24 k-points, bands at 13 k-points): 32 s on 16 vCPUs (Intel Xeon).", "Together these used 29 vCPU-minutes."]}}